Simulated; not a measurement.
{"material": "amorphous SiO₂/largely crystalline HfO₂ with an oxide layer of 50% In and 50% La, at 10.9×10¹⁴ cations/cm²", "family": "thinner and thicker dipole layers between amorphous silica and largely crystalline hafnia", "design": {"dopant": "In", "codopant": "La", "share": 50, "cations": 12}, "added_cations_1e14_per_cm2": {"In": 5.44, "La": 5.44}, "method": "Learned potentials made this structure. NEP89 quenched the two films, and PET-MAD relaxed them, and then, with every mass set to 25 u, melted the middle of the stack at 5000 K, held it at 3200 K for 4.5 ps, cooled it to 1400 K in 9 ps and then to 100 K, and relaxed it. r²SCAN at 500 eV (PAW, Γ point, dipole correction) then relaxed it for up to 12 steps, towards 0.12 eV/Å. Atoms tagged 0 stayed where the potentials put them, and those tagged 2 moved as one body. The undoped stacks' and crystalline oxides' values were calculated beforehand in the DFT code, with the same PAW files. A threshold shift is the vacuum step of a blank, which is the same stack with a layer of HfO₂, less this stack's. The blank's layer has as many cations as this one. What HSE06 adds to the blank is taken from a blank with eight. No cell was tested for whether bonds still join the silica to the hafnia.", "check_against_measurements": "At this dose the method failed its check. With La, Al and Y, mean shifts from the blank were 0.37 V off, where predicting no shift gives 0.29, though the three came out in the measured order. From the stack with no layer, which wasn't the check's zero, they were 0.20 V off. The measured values were interpolated or scaled from other doses, and the other elements and quantities are unchecked at this one. No measured shift was compared for In. Measured with La alone, in other stacks: −55 mV for each 10¹⁴/cm² (Suarez-Segovia et al., IEEE Electron Device Letters), and −0.35 V from a cap of unknown dose (Sato et al., VLSI Symposium 2008).", "limits": "There is no silicon channel, gate metal or fixed charge, and the layer was put at the interface by hand. The potentials have no explicit long-range electrostatics. PET-MAD's energies favour large dipoles more than r²SCAN's do, so it probably exaggerates differences between layers. The slab's free faces can set its gap. The melt's height is fixed by an assumed volume for each oxide, which the added thickness mostly repeats.", "note": "This is one small glass. Its step scatters from glass to glass by 0.6 to 1.2 V, depending on the layer, so only the mean of many is a prediction. A state's shares are as the DFT code divides it among the atoms, and another division would give other shares.", "zero_of_the_shifts": "The blank only adds HfO₂ to HfO₂, which should shift nothing, yet its vacuum step lies 0.41 ± 0.05 V from that of the stack with no layer, for an unknown cause. So the zero of these shifts is unsure by about that much, and those from the blank were mostly more negative than the measured ones.", "threshold_shift_of_all_cells_V": {"mean": -0.712, "standard_error": 0.066, "cells": 126, "mean_from_the_stack_with_no_layer": -0.309}, "r2SCAN": {"vacuum_step_hafnia_less_silica_eV": -2.03, "slab_gap_eV": 3.351, "highest_filled_state_shares": {"O": 0.95, "Si": 0.03, "Hf": 0.0, "La": 0.01, "In": 0.01}, "lowest_empty_state_shares": {"O": 0.57, "Si": 0.03, "Hf": 0.05, "La": 0.06, "In": 0.29}, "threshold_shift_V": 0.275, "largest_force_left_eV_per_angstrom": 0.189, "dopants": {"In": {"effective_coordination_number": 4.9, "oxygen_bond_angstrom": 2.143, "share_of_its_oxygens_on_Si": 0.43, "share_of_its_oxygens_on_Hf": 0.5}, "La": {"effective_coordination_number": 5.39, "oxygen_bond_angstrom": 2.455, "share_of_its_oxygens_on_Si": 0.54, "share_of_its_oxygens_on_Hf": 0.39}}, "Si_O_Si_bridges": 39, "oxygens_on_one_Si": 18, "O_O_bonds": 0}, "structure_from_the_learned_potentials": {"cell_angstrom": [10.5, 10.5, 31.0], "elements": "O Si O Si O O O O O O Si O Si O O O O Si O Si O O O Si O O Si O O O O Si Si Si O O Si O Si O O O O O O O Si Si Si O Si O Si Si O Si O O O O Si O Si Si O O O O O O Si O O Hf O O Hf Hf Hf Hf O Hf O O Hf O Hf Hf Hf Hf O Hf O O O Hf O O Hf Hf O O O O O O O O O O O Hf Hf O O O O O Hf O Hf Hf O Hf Hf O O O Hf O O O O O O O Hf O O O O O O O O La O O La O In In In O In La O In O O O In La O O La La O O O O O O O", "tags": "011100111010010010100100011001100000111000110001110100000111101111111011211212222112122221111221122112222122121211212221211211122221121111121211111111111111111111111111111111", "positions_angstrom": [[3.092, 1.121, 7.829], [9.758, 8.781, 11.706], [5.364, 5.894, 9.97], [7.341, 10.297, 10.973], [2.183, 6.984, 6.038], [3.866, 6.94, 8.079], [2.099, 2.103, 9.92], [9.751, 8.247, 10.13], [2.924, 0.249, 11.965], [9.058, 6.115, 8.747], [1.984, 9.72, 11.137], [5.565, 9.463, 7.671], [1.804, 0.98, 8.795], [7.623, 4.747, 12.814], [3.583, 2.873, 6.015], [0.832, 9.074, 6.677], [8.721, 3.475, 10.815], [8.568, 6.41, 7.237], [1.936, 10.038, 9.553], [7.041, 9.083, 8.233], [3.903, 4.361, 8.312], [9.762, 7.632, 12.813], [1.005, 6.893, 8.35], [4.42, 4.039, 6.798], [9.868, 6.897, 6.348], [4.385, 4.826, 12.99], [9.474, 4.066, 16.861], [9.535, 0.22, 5.669], [8.294, 2.97, 8.298], [0.546, 2.296, 14.666], [6.11, 0.23, 11.978], [8.001, 0.454, 6.201], [0.483, 0.132, 6.403], [3.167, 1.306, 6.224], [6.786, 10.088, 5.463], [8.024, 4.979, 6.614], [1.928, 6.573, 11.266], [6.15, 2.926, 10.18], [8.73, 3.596, 12.424], [7.524, 7.674, 7.479], [7.779, 2.079, 6.023], [0.487, 0.898, 7.85], [6.944, 9.156, 9.855], [0.057, 3.504, 17.962], [7.997, 10.326, 7.73], [5.934, 3.531, 7.005], [3.774, 6.914, 6.434], [7.713, 2.637, 9.829], [0.528, 3.854, 14.334], [2.379, 8.118, 11.154], [7.532, 3.424, 6.946], [0.455, 6.131, 10.765], [3.947, 5.738, 9.185], [5.308, 9.598, 6.074], [4.627, 8.132, 5.723], [0.841, 7.464, 6.826], [4.285, 0.281, 5.656], [7.932, 1.057, 10.173], [2.418, 3.197, 19.645], [8.434, 9.673, 11.968], [5.671, 0.474, 13.574], [4.343, 5.45, 5.97], [10.294, 6.852, 9.485], [3.085, 5.361, 13.74], [10.166, 4.249, 13.003], [3.458, 6.367, 15.02], [2.146, 4.139, 14.273], [2.863, 5.615, 10.365], [6.86, 0.595, 14.763], [1.712, 0.873, 5.592], [2.734, 6.854, 16.499], [10.246, 4.696, 15.499], [3.738, 3.076, 23.53], [6.592, 8.31, 20.303], [2.608, 4.874, 21.949], [8.938, 8.322, 25.484], [9.264, 7.242, 18.177], [10.235, 3.071, 25.113], [2.324, 8.324, 24.012], [4.987, 3.072, 25.114], [6.458, 10.072, 23.722], [0.374, 9.394, 16.364], [7.922, 10.026, 19.881], [8.987, 6.57, 23.527], [9.136, 10.055, 21.481], [8.938, 1.324, 25.484], [10.235, 6.571, 25.112], [10.236, 10.07, 25.113], [7.572, 1.321, 24.009], [1.394, 8.208, 20.085], [2.508, 8.43, 21.844], [3.514, 3.094, 21.372], [6.006, 4.646, 17.884], [8.987, 10.07, 23.527], [3.689, 8.324, 25.488], [5.926, 6.625, 17.467], [6.352, 1.087, 17.88], [3.688, 4.828, 25.489], [2.322, 4.824, 24.013], [4.0, 6.431, 21.351], [5.622, 8.818, 16.427], [0.879, 4.822, 25.535], [3.688, 1.325, 25.487], [8.938, 4.823, 25.485], [1.21, 6.573, 23.724], [7.888, 4.813, 21.869], [8.988, 3.072, 23.526], [6.132, 8.321, 25.533], [6.453, 6.353, 15.593], [6.46, 3.071, 23.724], [10.129, 1.275, 20.88], [4.986, 10.071, 25.114], [6.626, 1.143, 19.903], [7.786, 8.418, 21.926], [6.131, 1.321, 25.535], [7.364, 8.079, 18.14], [1.209, 3.072, 23.725], [1.21, 10.074, 23.724], [7.573, 4.821, 24.009], [4.102, 1.458, 16.229], [2.322, 1.323, 24.013], [9.425, 6.265, 21.411], [7.679, 2.942, 19.88], [7.572, 8.322, 24.009], [3.829, 10.067, 21.335], [9.536, 7.812, 16.251], [7.738, 1.226, 21.886], [3.738, 10.073, 23.529], [4.986, 6.571, 25.113], [6.458, 6.571, 23.722], [3.738, 6.574, 23.529], [4.954, 4.578, 21.112], [2.659, 6.633, 19.88], [0.88, 8.322, 25.537], [8.419, 2.982, 16.262], [0.137, 8.868, 18.516], [9.022, 2.985, 21.427], [4.02, 7.086, 17.441], [2.618, 1.261, 21.892], [0.88, 1.321, 25.537], [1.671, 0.37, 17.054], [6.131, 4.82, 25.535], [5.022, 8.272, 21.637], [10.311, 8.363, 21.356], [9.158, 0.156, 16.62], [2.545, 0.888, 14.408], [1.711, 5.837, 17.157], [0.508, 9.805, 11.802], [0.965, 1.457, 18.904], [2.082, 6.219, 12.827], [1.437, 4.939, 19.049], [5.989, 5.67, 11.857], [5.319, 7.874, 14.529], [8.799, 5.415, 17.484], [7.278, 9.962, 16.808], [4.09, 2.229, 11.012], [5.517, 6.688, 19.704], [9.211, 1.203, 14.756], [8.099, 6.605, 19.975], [2.181, 8.355, 16.206], [4.939, 1.627, 20.849], [6.65, 4.8, 19.929], [3.938, 10.095, 17.54], [0.124, 6.515, 19.601], [8.453, 2.208, 13.16], [8.596, 6.494, 14.284], [5.954, 2.761, 16.149], [4.776, 1.838, 13.496], [4.633, 9.779, 14.036], [0.378, 10.223, 14.6], [10.312, 4.463, 21.071], [2.552, 9.918, 19.694], [6.516, 7.304, 12.999], [5.314, 9.878, 19.746]]}, "structure_after_r2SCAN": {"cell_angstrom": [10.5, 10.5, 31.0], "elements": "O Si O Si O O O O O O Si O Si O O O O Si O Si O O O Si O O Si O O O O Si Si Si O O Si O Si O O O O O O O Si Si Si O Si O Si Si O Si O O O O Si O Si Si O O O O O O Si O O Hf O O Hf Hf Hf Hf O Hf O O Hf O Hf Hf Hf Hf O Hf O O O Hf O O Hf Hf O O O O O O O O O O O Hf Hf O O O O O Hf O Hf Hf O Hf Hf O O O Hf O O O O O O O Hf O O O O O O O O La O O La O In In In O In La O In O O O In La O O La La O O O O O O O", "tags": "011100111010010010100100011001100000111000110001110100000111101111111011211212222112122221111221122112222122121211212221211211122221121111121211111111111111111111111111111111", "positions_angstrom": [[3.092, 1.121, 7.829], [9.75, 8.752, 11.666], [5.337, 5.96, 9.948], [7.282, 10.198, 10.918], [2.183, 6.984, 6.038], [3.866, 6.94, 8.079], [2.116, 2.064, 9.953], [9.787, 8.242, 10.092], [2.926, 0.126, 11.932], [9.058, 6.115, 8.747], [1.958, 9.634, 11.085], [5.565, 9.463, 7.671], [1.804, 0.98, 8.795], [7.696, 4.237, 12.72], [3.583, 2.873, 6.015], [0.832, 9.074, 6.677], [8.976, 3.14, 10.733], [8.568, 6.41, 7.237], [1.951, 10.008, 9.517], [7.041, 9.083, 8.233], [3.903, 4.361, 8.312], [9.722, 7.581, 12.748], [1.005, 6.893, 8.35], [4.42, 4.039, 6.798], [9.868, 6.897, 6.348], [4.27, 4.238, 12.525], [9.424, 3.48, 16.643], [9.535, 0.22, 5.669], [8.294, 2.97, 8.298], [0.564, 1.853, 14.639], [6.014, 0.02, 11.894], [8.001, 0.454, 6.201], [0.483, 0.132, 6.403], [3.167, 1.306, 6.224], [6.786, 10.088, 5.463], [8.024, 4.979, 6.614], [1.886, 6.463, 11.245], [6.306, 3.194, 10.344], [8.854, 3.151, 12.341], [7.524, 7.674, 7.479], [7.779, 2.079, 6.023], [0.487, 0.898, 7.85], [6.949, 9.032, 9.836], [0.003, 2.866, 17.716], [7.997, 10.326, 7.73], [5.934, 3.531, 7.005], [3.774, 6.914, 6.434], [7.75, 2.607, 9.81], [0.575, 3.397, 14.241], [2.294, 8.027, 11.201], [7.532, 3.424, 6.946], [0.394, 6.063, 10.759], [3.947, 5.738, 9.185], [5.308, 9.598, 6.074], [4.627, 8.132, 5.723], [0.841, 7.464, 6.826], [4.285, 0.281, 5.656], [7.621, 1.009, 10.06], [2.373, 2.432, 19.32], [8.431, 9.662, 11.893], [5.638, 0.041, 13.507], [4.343, 5.45, 5.97], [10.301, 6.833, 9.472], [3.114, 4.868, 13.447], [10.262, 3.831, 12.902], [3.668, 5.726, 14.762], [2.173, 3.67, 14.027], [2.794, 5.581, 10.272], [6.894, 0.052, 14.613], [1.712, 0.873, 5.592], [2.806, 6.145, 16.19], [10.245, 4.224, 15.38], [3.681, 2.323, 23.208], [6.522, 7.586, 20.038], [2.556, 4.133, 21.623], [8.882, 7.57, 25.162], [9.178, 6.602, 17.948], [10.178, 2.319, 24.791], [2.267, 7.571, 23.69], [4.93, 2.319, 24.792], [6.402, 9.319, 23.4], [0.339, 8.7, 16.081], [7.872, 9.296, 19.582], [8.931, 5.818, 23.205], [9.099, 9.312, 21.16], [8.881, 0.572, 25.162], [10.178, 5.818, 24.79], [10.18, 9.318, 24.791], [7.515, 0.569, 23.687], [1.362, 7.478, 19.777], [2.436, 7.681, 21.535], [3.452, 2.345, 21.05], [5.902, 4.009, 17.567], [8.93, 9.318, 23.205], [3.632, 7.572, 25.166], [5.907, 5.999, 17.148], [6.318, 0.411, 17.656], [3.632, 4.076, 25.167], [2.266, 4.072, 23.691], [3.953, 5.68, 21.031], [5.707, 8.254, 16.119], [0.822, 4.069, 25.213], [3.632, 0.572, 25.165], [8.882, 4.071, 25.163], [1.153, 5.821, 23.402], [7.838, 4.069, 21.548], [8.932, 2.319, 23.204], [6.075, 7.568, 25.211], [6.522, 5.806, 15.326], [6.404, 2.319, 23.402], [10.066, 0.537, 20.536], [4.93, 9.318, 24.792], [6.579, 0.421, 19.657], [7.729, 7.713, 21.632], [6.074, 0.569, 25.213], [7.274, 7.4, 17.912], [1.153, 2.319, 23.403], [1.153, 9.321, 23.402], [7.516, 4.069, 23.687], [4.007, 0.871, 16.176], [2.265, 0.57, 23.691], [9.402, 5.52, 21.11], [7.624, 2.222, 19.571], [7.515, 7.57, 23.688], [3.762, 9.344, 21.032], [9.365, 7.238, 16.027], [7.694, 0.492, 21.575], [3.681, 9.32, 23.207], [4.929, 5.818, 24.791], [6.402, 5.819, 23.4], [3.682, 5.822, 23.207], [4.898, 3.818, 20.779], [2.635, 5.912, 19.55], [0.824, 7.57, 25.215], [8.407, 2.392, 16.014], [0.093, 8.18, 18.242], [8.982, 2.254, 21.107], [4.023, 6.642, 17.14], [2.546, 0.517, 21.584], [0.824, 0.568, 25.215], [1.712, -0.418, 16.772], [6.074, 4.068, 25.213], [4.949, 7.532, 21.352], [10.256, 7.612, 21.033], [9.221, -0.399, 16.531], [2.483, 0.418, 14.356], [2.013, 4.922, 16.816], [0.493, 9.797, 11.754], [0.874, 0.738, 18.534], [2.127, 5.931, 12.75], [1.462, 4.216, 18.711], [6.112, 5.056, 11.561], [5.382, 7.37, 14.23], [8.692, 4.772, 17.306], [7.35, 9.35, 16.613], [4.065, 2.08, 11.105], [5.477, 5.95, 19.438], [9.203, 0.722, 14.649], [8.064, 5.926, 19.723], [1.973, 7.485, 15.831], [4.876, 0.877, 20.592], [6.603, 4.085, 19.601], [3.991, 9.405, 17.313], [0.104, 5.778, 19.264], [8.582, 1.74, 13.004], [8.626, 6.058, 13.976], [5.869, 2.169, 15.968], [4.816, 1.45, 13.63], [4.616, 9.303, 13.85], [0.304, 9.744, 14.444], [10.272, 3.725, 20.79], [2.509, 9.185, 19.397], [6.572, 6.743, 12.74], [5.267, 9.167, 19.49]]}, "run_times": ["melt and quench of 2 cells with the learned potential PET-MAD, 64 runs (174 atoms): 2,218 to 4,965 s each on 4 vCPUs (AMD EPYC, Intel Xeon).", "r²SCAN relaxation, 128 runs (174 atoms): 149 to 1,180 s each on 16 vCPUs (AMD EPYC, Intel Xeon).", "HSE06 single point, 4 runs (174 atoms): 470 to 795 s each on 16 vCPUs (AMD EPYC, Intel Xeon)."]}